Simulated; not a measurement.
{"formula": "Cu2HfTe3", "space_group": "C2/m", "property": "Seebeck coefficient against doping and temperature", "of": {"carriers": "electrons"}, "method": {"name": "Boltzmann equation at a constant relaxation time, on HSE06's bands with spin–orbit coupling, as our own script fitted them to its levels and r²SCAN's", "program": "The DFT code and BoltzTraP2 26.3.1", "known_error": "In our tests on five undoped semimetals at 300 K, it had the wrong sign in two, and missed the measured coefficients by 8 to 79 μV/K, while it gave another, Fe₂VAl, a false gap of about 1 eV. In later tests with the DFT code on ScAs and WSi₂, whose bands overlap by over 1 eV, it had the right signs, and missed their small coefficients by up to 7 μV/K. In our tests on 16 doped crystals with gaps under 1 eV in r²SCAN, it missed 66 measured coefficients by 20 μV/K in the median, and nine in ten by under 70. Our checks add no k-points between the lines that a note describes, so a value can occasionally be off by several times what they show, above all where many bands cross near an edge, as in a supercell."}, "notes": ["The undoped values hang on the gap, and the coefficient above all on the assumption that electrons and holes have the same relaxation time. At 300 K they hold only for a perfect crystal, since a real one's defects can outnumber so few carriers.", "Each mass is that of one parabolic band with as many electrons and the same conductivity or Seebeck coefficient. Those are of the electrons alone, and count the undoped crystal's own among them.", "The values without an axis are for grains of all orientations side by side. In so low a symmetry the axes are the conductivity's principal ones, which are found anew at each doping and temperature.", "While one sign of carrier conducts, the coefficient depends on how the relaxation time changes with energy, and not on its length. The second set of values has scattering in proportion to the density of states, which in doped crystals missed measurements by more, nearly always falling short, and sometimes had the wrong sign.", "The highest power factor is sought among the dopings of 10¹⁷ to 10²¹ per cm³ that give the coefficient the carriers' own sign, and leave the Fermi level within 0.5 eV of the gap.", "Doping only moves the Fermi level in the static crystal's bands, which is crude at 10²¹ per cm³. Phonon drag and polarons are left out, and whether the crystal can be so doped or so heated isn't calculated.", "The remaining notes are on the crystal's structure and ground state.", "The ground state's two gaps alone don't show whether spin–orbit coupling has inverted the bands.", "r²SCAN puts Cu's and Ag's filled d levels too high, so such a compound's gap is typically 0.6 to 1.1 eV too narrow, and can close."], "caution": "Some of these results are doubtful; see the notes after them.", "values": {"net_doping_per_cm3": [1e+18, 1e+19, 1e+20, 1e+21], "seebeck_coefficient_microvolt_per_K": {"300 K": [-509, -312, -128, -18], "600 K": [-188, -378, -196, -45], "900 K": [-4, -221, -233, -73]}, "seebeck_coefficient_with_scattering_by_density_of_states_microvolt_per_K": {"300 K": [-482, -286, -102, 9], "600 K": [142, -317, -163, -4], "900 K": [162, -9, -189, -21]}, "seebeck_coefficient_by_axis_microvolt_per_K": {"best conducting": {"300 K": [-507, -310, -128, -16], "600 K": [-219, -381, -198, -41], "900 K": [-43, -247, -235, -65]}, "second": {"300 K": [-519, -321, -133, -26], "600 K": [-203, -378, -192, -56], "900 K": [28, -207, -226, -84]}, "third": {"300 K": [-512, -314, -123, -27], "600 K": [44, -352, -181, -85], "900 K": [176, -42, -225, -133]}}, "conductivity_over_relaxation_time_1e18_per_ohm_m_s": {"300 K": [0.044, 0.44, 4.6, 37], "600 K": [0.098, 0.46, 4.6, 37], "900 K": [0.59, 0.71, 4.4, 35]}, "conductivity_over_relaxation_time_by_axis_1e18_per_ohm_m_s": {"best conducting": {"300 K": [0.1, 1.0, 10, 93], "600 K": [0.22, 1.1, 11, 89], "900 K": [1.3, 1.6, 10, 84]}, "second": {"300 K": [0.019, 0.2, 2.2, 13], "600 K": [0.044, 0.21, 2.2, 14], "900 K": [0.27, 0.33, 2.0, 15]}, "third": {"300 K": [0.01, 0.1, 1.1, 6.0], "600 K": [0.032, 0.1, 0.99, 6.9], "900 K": [0.23, 0.2, 0.92, 7.9]}}, "undoped_seebeck_coefficient_microvolt_per_K": {"300 K": 241, "600 K": 79, "900 K": 27}, "undoped_seebeck_coefficient_with_scattering_by_density_of_states_microvolt_per_K": {"300 K": 613, "600 K": 292, "900 K": 175}, "undoped_seebeck_coefficient_by_axis_microvolt_per_K": {"best conducting": {"300 K": 196, "600 K": 45, "900 K": -12}, "second": {"300 K": 478, "600 K": 130, "900 K": 64}, "third": {"300 K": 216, "600 K": 205, "900 K": 191}}, "undoped_conductivity_over_relaxation_time_1e18_per_ohm_m_s": {"300 K": 0.00072, "600 K": 0.095, "900 K": 0.6}, "undoped_conductivity_over_relaxation_time_by_axis_1e18_per_ohm_m_s": {"best conducting": {"300 K": 0.0016, "600 K": 0.2, "900 K": 1.3}, "second": {"300 K": 0.00033, "600 K": 0.043, "900 K": 0.28}, "third": {"300 K": 0.00028, "600 K": 0.039, "900 K": 0.24}}, "undoped_carriers_of_each_sign_per_cm3": {"300 K": 5400000000000000.0, "600 K": 7.8e+17, "900 K": 5.6e+18}, "fermi_level_above_the_conduction_band_bottom_eV": {"300 K": [-0.09, -0.03, 0.06, 0.35], "600 K": [-0.21, -0.11, 0.03, 0.34], "900 K": [-0.25, -0.19, -0.01, 0.32]}, "conductivity_mass_in_electron_masses": {"300 K": [0.64, 0.64, 0.61, 0.76], "600 K": [0.62, 0.62, 0.61, 0.77], "900 K": [0.63, 0.64, 0.64, 0.8]}, "seebeck_mass_in_electron_masses": {"300 K": [1.1, 1.1, 1.1, 0.59], "600 K": [1.0, 1.0, 1.0, 0.76], "900 K": [null, 0.96, 0.94, 0.84]}, "highest_power_factor_over_relaxation_time_1e10_W_per_m_K2_s": {"300 K": 7.5, "600 K": 19, "900 K": 28}, "doping_at_that_power_factor_per_cm3": {"300 K": 9e+19, "600 K": 2e+20, "900 K": 3e+20}, "seebeck_coefficient_at_that_power_factor_microvolt_per_K": {"300 K": -133, "600 K": -154, "900 K": -161}, "gap_of_these_bands_eV": 0.41}, "structure": {"cell": {"a": 20.421, "b": 4.079, "c": 7.314, "beta": 98.89}, "sites": [["Cu", "4i", 0.0487, 0, 0.1492], ["Cu", "4i", 0.2859, 0, 0.5752], ["Hf", "4i", 0.3535, 0, 0.9469], ["Te", "4i", 0.0807, 0, 0.8226], ["Te", "4i", 0.2496, 0, 0.2176], ["Te", "4i", 0.4152, 0, 0.6389]], "relaxed_in": "r²SCAN", "starting_structure": "a measured one from the Crystallography Open Database"}, "ground_state": {"method": "r²SCAN", "program": "dft", "energy_above_hull_meV_per_atom": 0, "magnetic_order": "none"}, "notes_on_the_results": {"notes": ["The bands are r²SCAN's, corrected by a fit to HSE06's own levels at 36 k-points. Near the edges the fit misses a point that is left out of it by about 5 meV, on average.", "The bands have a gap of 0.41 eV, against a gap of 0.11 eV in r²SCAN with spin–orbit coupling. HSE06 was made self-consistent on a thin k-mesh, which can widen a narrow gap by about 0.05 eV.", "Within 0.3 eV of their bottom, the conduction bands have minima at the zone-boundary point k = (0, 0, 0.5) (one valley). Here k is in the reciprocal axes of the conventional cell. Valleys with a barrier of under 15 meV between them count as one. Where two bands cross, the interpolation can make the crossing look like a valley.", "The sums count the calculated bands' states within 1.2 eV of the band edges, with BoltzTraP2's limit on the Fermi function's argument (fd._FD_XMAX) set to 60. For the second set, our script finds the mean squared velocity at each energy in bins of 0.005 meV, on up to eight randomly shifted k-meshes.", "BoltzTraP2 interpolated the bands from 449 k-points that symmetry leaves distinct, and misses further points near the edges by about 1 meV. The crystal's lattice planes lie up to 10.1 Å apart, so each k-point near a band edge was put on a line of 12 across the zone, at right angles to those planes. As a check, the sums were repeated with lines of half as many, and with a Fourier series that is smoother from one line to the next, each time with other random shifts. That changes the given tables of Seebeck coefficients and conductivities by 3% or less, with a coefficient's size taken as at least 86 μV/K and at most 500. A Seebeck mass is also null where the coefficient is under 10 μV/K in size.", "The undoped crystal's own electrons and holes change the coefficient by 10 μV/K or more up to 10¹⁹ per cm³ at 600 K and up to 10¹⁹ at 900 K, and the second set's often at heavier doping and lower temperature too. Those values hang on the gap, and on giving electrons and holes the same relaxation time."]}, "run_times": {"this_property": ["r²SCAN+SOC single point with band energies, 8 runs (12 atoms, 80 k-points): from 21 s (bands at 3 k-points) to 58 s (bands at 62 k-points) on 16 vCPUs (AMD EPYC), summing to 5.5 min.", "Gaussian-process model of a hybrid's correction to the bands, 3 runs: 1 to 2 s each on 4 vCPUs (AMD EPYC), summing to 5 s.", "HSE06+SOC single point with band energies, 5 runs (12 atoms, 15 k-points, bands at 6 k-points, light settings): 82 s to 1.9 min each on 32 vCPUs (AMD EPYC), summing to 7.5 min.", "r²SCAN+SOC single point with band energies, 3 runs (12 atoms, 80 k-points, bands at 54 k-points): 86 to 95 s each on 16 vCPUs (Intel Xeon), summing to 4.6 min.", "BoltzTraP2, band interpolation and Boltzmann transport, 3 runs (12 atoms, 9 bands): from 8 s to 12 s (both of those: 449 irreducible k-points) on 4 vCPUs (AMD EPYC), summing to 29 s.", "BoltzTraP2, band interpolation and search for valleys (12 atoms, 9 bands, 293 irreducible k-points): 4 s on 4 vCPUs (AMD EPYC).", "Together these used 6.7 vCPU-hours."]}}